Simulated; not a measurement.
{"material": "amorphous SiO₂/largely crystalline HfO₂ with an oxide layer of 50% Dy and 50% Sr", "family": "dipole layers between amorphous silica and largely crystalline hafnia", "design": {"dopant": "Dy", "codopant": "Sr", "share": 50}, "added_cations_1e14_per_cm2": {"Dy": 3.63, "Sr": 3.63}, "method": "Learned potentials made this structure. NEP89 quenched the two films, and PET-MAD relaxed them, and then, with every mass set to 25 u, melted the middle of the stack at 5000 K, held it at 3200 K for 4.5 ps, cooled it to 1400 K in 9 ps and then to 100 K, and relaxed it. r²SCAN in our DFT code at 500 eV (PAW, Γ point, dipole correction) then relaxed it for up to 12 steps, towards 0.12 eV/Å. Atoms tagged 0 stayed where the potentials put them, and those tagged 2 moved as one body. The undoped stacks' and crystalline oxides' values were calculated beforehand in our DFT code, with the same PAW files. A threshold shift is the vacuum step of a blank, which is the same stack with a layer of HfO₂, less this stack's. The learned potential is poor for open 4f shells, so it melted Y in place of Dy, and only the DFT relaxation tells the two apart. There Dy is trivalent, with its 4f electrons held in the core, so their levels are left out of the gap.", "check_against_measurements": "This method missed its check: for six elements, differences between mean shifts were 0.32 V off, where 0.25 was allowed and predicting no change gives 0.44. That supports a large change's direction, and not its size. The other quantities are unchecked. Measured with Dy alone, in other stacks: about −0.25 V from a 1 nm cap, of which an unknown share reached the interface (Van Elshocht et al., Journal of Vacuum Science and Technology B 27, 209, 2009). Measured with Sr alone, in other stacks: the most negative of five caps of unknown dose (Kirsch et al., Applied Physics Letters, 2008), whose shifts were 0.25 to 0.6 V in size (Sivasubramani et al., VLSI Symposium 2007).", "limits": "There is no silicon channel, gate metal or fixed charge, and the layer was put at the interface by hand. The potentials have no explicit long-range electrostatics. PET-MAD's energies favour large dipoles more than r²SCAN's do, so it probably exaggerates differences between layers. The slab's free faces can set its gap. The melt's height is fixed by an assumed volume for each oxide, which the added thickness mostly repeats.", "note": "This is one small glass. Its step scatters from glass to glass by 0.6 to 1.2 V, depending on the layer, so only the mean of many is a prediction. A state's shares are as our DFT code divides it among the atoms, and another division would give other shares.", "caution": "Some of these results are doubtful; see the notes after them.", "zero_of_the_shifts": "The blank only adds HfO₂ to HfO₂, which should shift nothing, yet its vacuum step lies 0.26 ± 0.05 V from that of the stack with no layer, for an unknown cause. So the zero of these shifts is unsure by about that much, and those from the blank were mostly more negative than the measured ones.", "threshold_shift_of_all_cells_V": {"mean": -0.905, "standard_error": 0.085, "cells": 127, "mean_from_the_stack_with_no_layer": -0.65}, "r2SCAN": {"vacuum_step_hafnia_less_silica_eV": -1.421, "slab_gap_eV": 3.997, "highest_filled_state_shares": {"O": 0.95, "Si": 0.0, "Hf": 0.05, "Dy": 0.0, "Sr": 0.0}, "lowest_empty_state_shares": {"O": 0.51, "Si": 0.01, "Hf": 0.37, "Dy": 0.03, "Sr": 0.08}, "threshold_shift_V": 0.647, "largest_force_left_eV_per_angstrom": 0.06, "dopants": {"Dy": {"effective_coordination_number": 5.14, "oxygen_bond_angstrom": 2.234, "share_of_its_oxygens_on_Si": 0.52, "share_of_its_oxygens_on_Hf": 0.62}, "Sr": {"effective_coordination_number": 5.48, "oxygen_bond_angstrom": 2.581, "share_of_its_oxygens_on_Si": 0.64, "share_of_its_oxygens_on_Hf": 0.5}}, "Si_O_Si_bridges": 41, "oxygens_on_one_Si": 15, "O_O_bonds": 0}, "structure_from_the_learned_potentials": {"cell_angstrom": [10.5, 10.5, 29.0], "elements": "O O O O O O Si O O O O Si O Si O O O O O O Si Si O O O Si O O Si Si O O Si O O O Si Si O O O Si O Si O Si O O O O O Si Si Si O O Si Si O Si O Si O Si O O O Si O O O Si O O O Hf O O O Hf Hf Hf O O O Hf Hf O O O O O O O O O O O Hf O O Hf O Hf O Hf O O Hf Hf O O Hf O O Hf Hf Hf O O O O O Hf Hf Hf O O O O O O Hf O O O Hf Hf O O Hf Hf O O O Dy Sr O O Dy Dy O O O Sr O Dy O Sr O O Sr", "tags": "100011010110110101000100011010111101001101001011100110001101101100100010121122221211212212122221111112212112212121122112222121111212211211122212111111111111111111", "positions_angstrom": [[10.231, 7.05, 13.202], [0.661, 9.747, 8.11], [6.392, 0.08, 5.845], [7.056, 6.276, 7.735], [0.608, 2.288, 12.422], [6.597, 4.464, 9.693], [3.548, 4.322, 8.356], [0.127, 4.734, 12.329], [1.014, 5.761, 5.487], [0.285, 6.919, 10.56], [4.453, 9.326, 11.367], [2.032, 4.522, 5.786], [2.214, 6.168, 12.03], [7.434, 8.846, 9.574], [0.21, 8.219, 5.992], [8.671, 2.083, 9.375], [8.786, 9.761, 6.834], [3.492, 5.338, 9.631], [6.623, 9.384, 8.259], [3.448, 2.837, 9.004], [7.683, 5.137, 8.666], [2.9, 9.415, 11.799], [4.848, 4.446, 7.387], [6.923, 8.059, 5.909], [3.56, 4.6, 5.134], [9.81, 6.847, 9.29], [4.882, 4.396, 11.759], [0.083, 6.417, 7.898], [1.588, 10.198, 9.353], [8.781, 2.547, 7.859], [6.371, 7.767, 10.204], [1.939, 3.87, 14.17], [2.982, 8.133, 14.667], [1.948, 9.08, 10.517], [0.452, 0.403, 5.731], [2.529, 0.481, 12.203], [10.4, 6.648, 6.288], [6.131, 1.59, 6.412], [2.614, 3.794, 11.638], [4.523, 6.666, 11.726], [1.228, 3.154, 5.337], [1.362, 3.708, 12.666], [7.602, 1.926, 6.971], [0.953, 1.858, 6.298], [8.883, 8.187, 9.151], [5.069, 4.354, 5.78], [8.765, 5.706, 9.71], [6.235, 8.027, 12.864], [6.674, 2.579, 11.651], [2.431, 1.623, 6.907], [10.278, 2.245, 7.352], [0.573, 6.327, 12.047], [0.95, 0.843, 11.796], [3.51, 1.493, 8.1], [5.62, 2.829, 5.46], [5.017, 1.381, 7.566], [5.417, 8.014, 11.476], [6.461, 4.116, 11.273], [8.871, 6.285, 5.802], [3.46, 5.278, 11.269], [0.897, 0.936, 10.156], [7.275, 6.494, 6.143], [7.254, 5.119, 12.333], [8.57, 1.163, 14.99], [2.263, 4.556, 7.398], [8.531, 4.134, 7.727], [7.702, 9.882, 10.77], [10.399, 9.663, 6.664], [6.222, 5.468, 5.388], [3.064, 0.186, 8.909], [2.628, 8.606, 13.165], [7.186, 9.444, 6.724], [7.532, 1.734, 19.928], [4.04, 10.267, 23.854], [4.043, 1.238, 20.198], [9.283, 7.974, 19.749], [9.277, 2.621, 21.852], [7.537, 7.827, 23.808], [7.543, 10.27, 23.856], [5.788, 3.868, 23.436], [5.554, 2.59, 19.761], [7.539, 1.21, 22.331], [4.426, 1.665, 15.51], [9.55, 1.75, 17.891], [4.038, 2.574, 23.803], [0.52, 2.551, 16.836], [4.043, 6.455, 22.33], [9.29, 0.091, 22.042], [7.044, 6.654, 14.864], [4.037, 5.018, 23.862], [3.745, 9.285, 15.525], [2.283, 2.614, 21.851], [0.543, 5.014, 23.866], [9.285, 7.868, 21.851], [5.792, 0.092, 22.039], [5.769, 6.647, 17.824], [7.77, 6.654, 20.122], [5.871, 9.832, 16.985], [2.32, 2.154, 19.628], [9.935, 2.111, 15.212], [8.453, 9.334, 18.678], [5.792, 9.12, 23.428], [5.786, 2.618, 21.848], [4.294, 5.434, 18.688], [7.538, 5.019, 23.866], [7.524, 5.599, 18.336], [3.884, 6.676, 20.181], [0.533, 2.572, 23.807], [9.287, 3.869, 23.441], [4.12, 0.293, 16.971], [5.791, 5.339, 22.046], [3.684, 3.677, 19.55], [7.54, 6.458, 22.336], [7.305, 4.433, 16.719], [5.491, 1.803, 17.908], [2.294, 9.116, 23.429], [0.544, 6.452, 22.334], [9.434, 2.568, 19.739], [0.538, 4.563, 16.544], [2.299, 7.864, 21.844], [7.532, 2.576, 23.809], [4.047, 7.825, 23.802], [9.291, 5.342, 22.054], [2.417, 8.023, 19.529], [4.04, 1.206, 22.329], [0.379, 5.429, 18.526], [0.489, 6.472, 20.214], [4.133, 4.472, 16.851], [0.535, 1.371, 20.257], [0.548, 7.823, 23.801], [2.192, 1.539, 17.576], [2.291, 5.336, 22.044], [9.291, 9.121, 23.434], [9.072, 4.407, 19.109], [2.296, 6.298, 18.117], [0.541, 10.263, 23.86], [5.791, 5.962, 13.475], [5.73, 3.224, 16.137], [6.082, 4.449, 19.245], [2.288, 0.088, 22.04], [0.539, 1.204, 22.333], [2.289, 3.868, 23.436], [3.297, 9.346, 18.387], [5.792, 7.867, 21.844], [1.726, 7.495, 15.441], [8.461, 1.307, 11.302], [8.957, 5.046, 14.425], [7.342, 1.878, 15.817], [10.289, 10.367, 12.215], [2.506, 5.348, 15.675], [5.702, 7.897, 16.102], [8.817, 10.234, 15.781], [5.452, 4.167, 14.406], [0.613, 8.744, 19.108], [8.603, 8.886, 13.055], [9.385, 6.729, 17.902], [7.558, 0.507, 17.715], [8.138, 0.905, 13.484], [4.436, 2.251, 13.018], [4.108, 6.869, 14.694], [0.889, 3.484, 18.89], [0.006, 8.822, 16.787]]}, "structure_after_r2SCAN": {"cell_angstrom": [10.5, 10.5, 29.0], "elements": "O O O O O O Si O O O O Si O Si O O O O O O Si Si O O O Si O O Si Si O O Si O O O Si Si O O O Si O Si O Si O O O O O Si Si Si O O Si Si O Si O Si O Si O O O Si O O O Si O O O Hf O O O Hf Hf Hf O O O Hf Hf O O O O O O O O O O O Hf O O Hf O Hf O Hf O O Hf Hf O O Hf O O Hf Hf Hf O O O O O Hf Hf Hf O O O O O O Hf O O O Hf Hf O O Hf Hf O O O Dy Sr O O Dy Dy O O O Sr O Dy O Sr O O Sr", "tags": "100011010110110101000100011010111101001101001011100110001101101100100010121122221211212212122221111112212112212121122112222121111212211211122212111111111111111111", "positions_angstrom": [[10.236, 7.012, 13.194], [0.661, 9.747, 8.11], [6.392, 0.08, 5.845], [7.056, 6.276, 7.735], [0.58, 2.245, 12.349], [6.575, 4.434, 9.634], [3.548, 4.322, 8.356], [0.152, 4.692, 12.354], [1.014, 5.761, 5.487], [0.3, 6.859, 10.558], [4.452, 9.295, 11.305], [2.032, 4.522, 5.786], [2.227, 6.113, 12.048], [7.43, 8.806, 9.558], [0.21, 8.219, 5.992], [8.674, 2.093, 9.368], [8.786, 9.761, 6.834], [3.484, 5.362, 9.599], [6.623, 9.384, 8.259], [3.448, 2.837, 9.004], [7.683, 5.137, 8.666], [2.899, 9.373, 11.74], [4.848, 4.446, 7.387], [6.923, 8.059, 5.909], [3.56, 4.6, 5.134], [9.814, 6.819, 9.294], [4.871, 4.35, 11.688], [0.083, 6.417, 7.898], [1.593, 10.176, 9.337], [8.781, 2.547, 7.859], [6.374, 7.717, 10.176], [2.034, 3.692, 14.083], [3.018, 8.028, 14.566], [1.948, 9.029, 10.467], [0.452, 0.403, 5.731], [2.513, 0.428, 12.164], [10.4, 6.648, 6.288], [6.131, 1.59, 6.412], [2.588, 3.762, 11.534], [4.525, 6.623, 11.681], [1.228, 3.154, 5.337], [1.378, 3.633, 12.602], [7.602, 1.926, 6.971], [0.953, 1.858, 6.298], [8.886, 8.159, 9.149], [5.069, 4.354, 5.78], [8.756, 5.692, 9.723], [6.206, 7.997, 12.832], [6.636, 2.506, 11.562], [2.431, 1.623, 6.907], [10.278, 2.245, 7.352], [0.586, 6.283, 12.052], [0.927, 0.784, 11.777], [3.51, 1.493, 8.1], [5.62, 2.829, 5.46], [5.017, 1.381, 7.566], [5.407, 7.978, 11.436], [6.443, 4.046, 11.198], [8.871, 6.285, 5.802], [3.453, 5.244, 11.232], [0.874, 0.888, 10.144], [7.275, 6.494, 6.143], [7.266, 5.038, 12.235], [8.608, 1.044, 14.877], [2.263, 4.556, 7.398], [8.531, 4.134, 7.727], [7.684, 9.836, 10.757], [10.399, 9.663, 6.664], [6.222, 5.468, 5.388], [3.064, 0.186, 8.909], [2.643, 8.533, 13.084], [7.186, 9.444, 6.724], [7.621, 1.589, 19.716], [4.126, 10.119, 23.643], [4.123, 1.091, 19.991], [9.372, 7.819, 19.547], [9.362, 2.472, 21.642], [7.622, 7.679, 23.598], [7.628, 10.122, 23.646], [5.873, 3.72, 23.226], [5.631, 2.46, 19.571], [7.624, 1.062, 22.121], [4.531, 1.545, 15.327], [9.663, 1.581, 17.701], [4.123, 2.426, 23.593], [0.617, 2.407, 16.64], [4.128, 6.306, 22.12], [9.375, -0.058, 21.832], [7.102, 6.59, 14.745], [4.122, 4.869, 23.651], [3.785, 9.192, 15.392], [2.368, 2.466, 21.64], [0.628, 4.866, 23.656], [9.37, 7.72, 21.64], [5.877, -0.057, 21.828], [5.84, 6.514, 17.646], [7.852, 6.506, 19.92], [5.932, 9.737, 16.84], [2.41, 2.025, 19.443], [10.019, 1.919, 15.054], [8.547, 9.177, 18.477], [5.877, 8.971, 23.218], [5.871, 2.47, 21.638], [4.383, 5.286, 18.504], [7.623, 4.871, 23.655], [7.601, 5.473, 18.132], [3.965, 6.53, 19.984], [0.618, 2.424, 23.596], [9.372, 3.721, 23.23], [4.191, 0.201, 16.805], [5.876, 5.19, 21.836], [3.782, 3.543, 19.393], [7.625, 6.309, 22.126], [7.403, 4.346, 16.487], [5.557, 1.688, 17.727], [2.379, 8.968, 23.218], [0.629, 6.303, 22.123], [9.525, 2.422, 19.527], [0.58, 4.424, 16.35], [2.384, 7.715, 21.634], [7.617, 2.428, 23.598], [4.132, 7.677, 23.591], [9.376, 5.194, 21.843], [2.505, 7.864, 19.314], [4.125, 1.057, 22.118], [0.44, 5.283, 18.312], [0.565, 6.309, 20.005], [4.186, 4.312, 16.694], [0.627, 1.232, 20.056], [0.633, 7.674, 23.59], [2.292, 1.401, 17.383], [2.376, 5.188, 21.833], [9.376, 8.973, 23.223], [9.146, 4.253, 18.885], [2.382, 6.125, 17.911], [0.626, 10.115, 23.649], [5.832, 5.889, 13.377], [5.804, 3.11, 15.985], [6.179, 4.296, 19.019], [2.373, -0.06, 21.83], [0.624, 1.056, 22.123], [2.374, 3.72, 23.226], [3.379, 9.19, 18.199], [5.878, 7.719, 21.634], [1.774, 7.374, 15.337], [8.446, 1.254, 11.26], [8.986, 4.979, 14.421], [7.438, 1.784, 15.749], [10.291, 10.299, 12.222], [2.576, 5.234, 15.545], [5.741, 7.819, 15.965], [8.818, 10.089, 15.62], [5.493, 4.084, 14.285], [0.699, 8.577, 18.898], [8.575, 8.813, 13.033], [9.455, 6.59, 17.692], [7.614, 0.375, 17.582], [8.081, 0.833, 13.4], [4.446, 2.167, 12.901], [4.145, 6.769, 14.597], [0.974, 3.342, 18.688], [0.053, 8.745, 16.607]]}, "notes_on_the_results": {"known_limit": "Where our DFT code holds a lanthanide's 4f shell in the core, it uses pslibrary's PAW files with an added f projector. That projector was set by agreement with VASP, so a repeat in VASP isn't wholly independent. "}, "run_times": ["melt and quench of 2 cells with the learned potential PET-MAD, 64 runs (162 atoms): 2,756 to 5,917 s each on 4 vCPUs (AMD EPYC, Intel Xeon).", "r²SCAN relaxation in our DFT code, 128 runs (162 atoms): 117 to 657 s each on 16 vCPUs (AMD EPYC, Intel Xeon).", "HSE06 single point in our DFT code, 3 runs (162 atoms): 577 to 1,061 s each on 16 vCPUs (AMD EPYC, Intel Xeon)."]}